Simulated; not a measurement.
{"formula": "La2Pd3Ge2", "space_group": "C2/m", "property": "relaxed structure and formation energy", "method": {"name": "r²SCAN", "program": "dft", "known_error": "On alloys and other crystals with few anions or none in our tests, it missed measured formation enthalpies by 0.05 eV per atom and volumes by 1.5% on average. Its competing phases and elements may have used any of our builds. Put on one zero, their energies agreed within 0.13 meV per atom in nine of ten, but about one magnetic run in fifty ended in another state."}, "notes": ["A learned potential took the relaxation's first steps, and DFT finished it. No distortion of lower symmetry was looked for, except any that an order of spins or orbitals brings, so the crystal may be unstable against one.", "The hull is built from a list of measured and predicted phases of these elements, in the same method. Most of those were relaxed by a learned potential and then loosely by DFT, which in a few left the potential's cell as it was.", "In our tests the cohesive energies of 22 transition metals missed by 0.4 eV per atom on average, and a compound carries its elements' errors in proportion.", "The states at the Fermi level are averaged over about 0.1 eV.", "A label such as Pd1 counts that element's sites, in the structure's order.", "The formation energy is relative to double hcp La, fcc Pd (ferromagnetic in r²SCAN, unlike the real metal; the moments lower that metal by about 10 meV per Pd atom) and diamond Ge.", "Our list of phases has no other structure of this formula, so none was compared."], "values": {"formation_energy_eV_per_atom": -0.873, "energy_above_hull_meV_per_atom": 88, "cohesive_energy_eV_per_atom": 4.86, "band_gap_eV": 0.0, "states_at_fermi_level_per_eV_per_atom": 0.43, "unenhanced_sommerfeld_coefficient_mJ_per_K2_per_mol_of_atoms": 1.01, "density_g_per_cm3": 8.51, "volume_Å3_per_atom": 20.69, "magnetic_order": "none", "dimensions_of_bonding": 3, "is_polar": false, "nearest_neighbours_Å": {"Pd–Ge": 2.59, "La–Ge": 3.09}, "neighbours": {"La": "4 Ge (1 at 3.09, 2 at 3.10 and 1 at 3.18 Å), 8 Pd at 3.13 to 3.65 Å and 3 La (1 at 3.69 and 2 at 3.90 Å) [1 more Ge at 3.89 Å]", "Pd1": "4 Ge at 2.74 Å, 2 Pd at 2.80 Å and 6 La (4 at 3.31 and 2 at 3.65 Å)", "Pd2": "3 Ge (2 at 2.59 and 1 at 2.62 Å), 4 Pd (1 at 2.80, 2 at 3.16 and 1 at 3.30 Å) and 5 La (2 at 3.13, 2 at 3.32 and 1 at 3.37 Å)", "Ge": "5 Pd (2 at 2.59, 1 at 2.62 and 2 at 2.74 Å) and 4 La (1 at 3.09, 2 at 3.10 and 1 at 3.18 Å)"}, "shortest_distances_of_other_pairs_Å": {"Ge–Ge": 3.57}, "lowest_mixture_of_other_formulas": [{"formula": "La3Pd4Ge4", "space_group": "Immm", "share_of_atoms": 0.429, "formation_energy_eV_per_atom": -0.966, "structure_is_from": "the Materials Project"}, {"formula": "LaPdGe", "space_group": "Pnma", "share_of_atoms": 0.351, "formation_energy_eV_per_atom": -1.019, "structure_is_by_analogy": true}, {"formula": "La4Pd12Ge", "space_group": "Im-3m", "share_of_atoms": 0.221, "formation_energy_eV_per_atom": -0.857, "structure_is_by_analogy": true}], "energy_above_that_mixture_meV_per_atom": 88}, "structure": {"cell": {"a": 10.776, "b": 4.143, "c": 7.061, "beta": 113.21}, "sites": [["La", "4i", 0.3687, 0, 0.2361], ["Pd", "2a", 0, 0, 0], ["Pd", "4i", 0.1295, 0, 0.4308], ["Ge", "4i", 0.3473, 0, 0.7735]], "relaxed_in": "r²SCAN", "before_relaxation": {"source": "a calculated one from the Alexandria database", "space_group": "C2/m", "cell": {"a": 10.796, "b": 4.145, "c": 7.116, "beta": 113.29}, "sites": [["La", "4i", 0.3681, 0, 0.2338], ["Pd", "2a", 0, 0, 0], ["Pd", "4i", 0.1264, 0, 0.4325], ["Ge", "4i", 0.3469, 0, 0.7729]]}}, "notes_on_the_results": {"notes": ["No lower state came from starting with parallel or opposed spins."]}, "run_times": {"relaxation_and_ground_state": ["The learned potential PET-MAD, first guess at the structure, which DFT may not use (7 atoms): 16 s on 4 vCPUs (AMD EPYC).", "r²SCAN single point, 9 runs (7 atoms): from 11 s (240 k-points, light settings) to 28 s (240 k-points, spin-polarised, light settings) on 4 vCPUs (AMD EPYC), summing to 2.5 min.", "r²SCAN single point, 4 runs (14 atoms, spin-polarised, light settings): from 14 s (120 k-points) to 28 s (144 k-points) on 16 vCPUs (AMD EPYC), summing to 73 s.", "r²SCAN relaxation (7 atoms, 288 k-points, 6 steps): 14 s on 16 vCPUs (AMD EPYC).", "r²SCAN single point with band energies (7 atoms, 300 k-points, bands at 424 k-points): 13 s on 16 vCPUs (AMD EPYC).", "Together these used 38 vCPU-minutes."]}}